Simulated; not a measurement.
{"formula": "RbBr2Cl", "space_group": "R3m", "property": "Bader charges", "method": {"name": "r²SCAN+rVV10, with Bader's analysis of the density", "program": "our DFT code", "known_error": "In our tests on over 100 crystals, our DFT code's and VASP's mean charges of an element differed by 0.01 e in the median, and by about 0.3 e at most, in perchlorates, where our DFT code's match a calculation with all the electrons."}, "notes": ["Sites are numbered by element in the order of the structure's list, and are given only where an element's atoms differ by 0.05 e or more.", "A Bader charge is not an oxidation state: in a salt it's usually smaller, and in an alloy it also counts how the atoms share the space.", "Our own script averages the atoms' charges, and gives any maximum of the density on a bond between two like atoms of a non-metal or metalloid to those atoms.", "The remaining notes are on the crystal's structure and ground state.", "The gap of a halide in r²SCAN+rVV10 is typically 25 to 35% too narrow, by our tests."], "caution": "The crystal's structure or ground state is in some doubt; see the notes after the results.", "values": {"mean_charges_e": {"Rb": 0.88, "Br": -0.18, "Cl": -0.52}, "charges_of_unlike_sites_e": {"Br1": -0.39, "Br2": 0.03}, "mean_basin_volumes_Å3": {"Rb": 28.1, "Br": 33.2, "Cl": 31.0}}, "structure": {"cell": {"a": 6.071, "c": 11.787}, "sites": [["Rb", "3a", 0, 0, 0], ["Br", "3a", 0, 0, 0.2972], ["Br", "3a", 0, 0, 0.5103], ["Cl", "3a", 0, 0, 0.7181]], "relaxed_in": "r²SCAN+rVV10", "starting_structure": "a calculated one from the Alexandria database"}, "ground_state": {"method": "r²SCAN+rVV10", "program": "our DFT code", "energy_above_hull_meV_per_atom": 40, "magnetic_order": "none"}, "notes_on_the_results": {"notes": ["The remaining notes are on the crystal's structure and ground state.", "The crystal's relaxation began in space group Cm with 4 atoms in the primitive cell, and ended within 0.03 Å of the higher symmetry of space group R3m.", "The crystal lies 40 meV per atom above another structure of this formula, one from our own calculations in space group Pnma."]}, "run_times": {"this_property": ["Our DFT code, r²SCAN+rVV10 single point with Bader charges (4 atoms, 288 k-points): 22 s on 4 vCPUs (Intel Xeon)."]}}